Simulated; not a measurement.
{"material": "amorphous SiO₂/largely crystalline HfO₂ with an oxide layer of 50% Ge and 50% Lu, at 10.9×10¹⁴ cations/cm²", "family": "thinner and thicker dipole layers between amorphous silica and largely crystalline hafnia", "design": {"dopant": "Ge", "codopant": "Lu", "share": 50, "cations": 12}, "added_cations_1e14_per_cm2": {"Ge": 5.44, "Lu": 5.44}, "method": "Learned potentials made this structure. NEP89 quenched the two films, and PET-MAD relaxed them, and then, with every mass set to 25 u, melted the middle of the stack at 5000 K, held it at 3200 K for 4.5 ps, cooled it to 1400 K in 9 ps and then to 100 K, and relaxed it. r²SCAN at 500 eV (PAW, Γ point, dipole correction) then relaxed it for up to 12 steps, towards 0.12 eV/Å. Atoms tagged 0 stayed where the potentials put them, and those tagged 2 moved as one body. The undoped stacks' and crystalline oxides' values were calculated beforehand in the DFT code, with the same PAW files. A threshold shift is the vacuum step of a blank, which is the same stack with a layer of HfO₂, less this stack's. The blank's layer has as many cations as this one. What HSE06 adds to the blank is taken from a blank with eight. No cell was tested for whether bonds still join the silica to the hafnia.", "check_against_measurements": "At this dose the method failed its check. With La, Al and Y, mean shifts from the blank were 0.37 V off, where predicting no shift gives 0.29, though the three came out in the measured order. From the stack with no layer, which wasn't the check's zero, they were 0.20 V off. The measured values were interpolated or scaled from other doses, and the other elements and quantities are unchecked at this one. No measured shift was compared for Ge. No measured shift was compared for Lu.", "limits": "There is no silicon channel, gate metal or fixed charge, and the layer was put at the interface by hand. The potentials have no explicit long-range electrostatics. PET-MAD's energies favour large dipoles more than r²SCAN's do, so it probably exaggerates differences between layers. The slab's free faces can set its gap. The melt's height is fixed by an assumed volume for each oxide, which the added thickness mostly repeats.", "note": "This is one small glass. Its step scatters from glass to glass by 0.6 to 1.2 V, depending on the layer, so only the mean of many is a prediction. A state's shares are as the DFT code divides it among the atoms, and another division would give other shares.", "zero_of_the_shifts": "The blank only adds HfO₂ to HfO₂, which should shift nothing, yet its vacuum step lies 0.41 ± 0.05 V from that of the stack with no layer, for an unknown cause. So the zero of these shifts is unsure by about that much, and those from the blank were mostly more negative than the measured ones. This layer's mean shift is negative from the blank and positive from the stack with no layer, so the calculation doesn't show which way it moves a threshold.", "threshold_shift_of_all_cells_V": {"mean": -0.181, "standard_error": 0.082, "cells": 127, "mean_from_the_stack_with_no_layer": 0.219}, "r2SCAN": {"vacuum_step_hafnia_less_silica_eV": -0.54, "slab_gap_eV": 3.942, "highest_filled_state_shares": {"O": 0.95, "Si": 0.0, "Hf": 0.05, "Lu": 0.0, "Ge": 0.0}, "lowest_empty_state_shares": {"O": 0.62, "Si": 0.03, "Hf": 0.05, "Lu": 0.09, "Ge": 0.2}, "threshold_shift_V": -1.334, "largest_force_left_eV_per_angstrom": 0.182, "dopants": {"Ge": {"effective_coordination_number": 4.12, "oxygen_bond_angstrom": 1.764, "share_of_its_oxygens_on_Si": 0.14, "share_of_its_oxygens_on_Hf": 0.41}, "Lu": {"effective_coordination_number": 5.36, "oxygen_bond_angstrom": 2.246, "share_of_its_oxygens_on_Si": 0.27, "share_of_its_oxygens_on_Hf": 0.36}}, "Si_O_Si_bridges": 43, "oxygens_on_one_Si": 10, "O_O_bonds": 0}, "structure_from_the_learned_potentials": {"cell_angstrom": [10.5, 10.5, 30.0], "elements": "O O O O Si O O Si O Si O Si O O O O O Si Si O O Si Si Si O Si O O O Si O O O Si Si O O O Si O Si O O Si O Si O O Si O O O O O Si O O O O O O Si O Si Si O O O Si O O Si O O Hf O O O O O Hf O Hf Hf O O O Hf Hf O Hf Hf O O Hf Hf O O O O O O O O O Hf O O Hf Hf O O O O O O O Hf O O O Hf Hf Hf O Hf Hf O O O Hf O O O Hf O O O Hf O Hf O Hf O O Lu O O O O O O Lu Lu Ge O O O Ge O Ge Ge O Lu Ge Lu O O O O O O O Ge O Lu O", "tags": "111010101100111010101010011111110101000001110000000000011001110011110001112212122212112122222111111122121221212212112121112111222212211221112122111111111111111111111111111111111", "positions_angstrom": [[2.144, 10.206, 16.299], [7.779, 8.325, 9.557], [9.726, 2.39, 12.046], [5.884, 2.443, 5.387], [7.665, 3.085, 15.535], [0.564, 1.267, 5.302], [7.138, 2.008, 12.054], [8.22, 1.629, 8.187], [8.887, 6.096, 9.384], [4.524, 5.267, 10.961], [4.979, 0.571, 7.153], [3.121, 4.092, 7.57], [6.641, 10.001, 11.346], [0.72, 9.37, 9.592], [0.922, 0.265, 11.951], [8.508, 2.124, 5.148], [9.168, 10.279, 10.758], [9.2, 8.319, 5.765], [1.62, 8.26, 8.9], [8.0, 7.351, 5.159], [5.583, 1.22, 9.495], [5.835, 0.018, 8.406], [7.995, 9.14, 10.956], [1.862, 1.843, 8.665], [3.276, 1.653, 5.519], [4.476, 7.75, 8.955], [8.44, 2.006, 9.696], [2.888, 5.007, 8.872], [0.44, 4.604, 10.295], [1.824, 5.445, 10.027], [8.182, 4.156, 10.927], [1.188, 6.854, 9.578], [7.012, 6.582, 7.436], [9.456, 5.241, 10.662], [3.934, 6.487, 6.057], [3.127, 8.494, 9.435], [9.583, 1.3, 7.384], [5.411, 6.386, 5.363], [4.66, 1.943, 6.337], [0.157, 7.94, 5.115], [6.974, 6.236, 5.834], [8.366, 3.681, 14.149], [3.078, 1.929, 9.714], [8.372, 2.546, 11.18], [1.915, 0.639, 7.573], [9.534, 1.0, 5.781], [1.792, 3.168, 7.702], [2.84, 7.321, 5.198], [8.152, 7.243, 8.396], [7.395, 0.229, 7.999], [2.162, 9.77, 5.312], [4.149, 7.168, 7.499], [7.429, 4.682, 5.516], [3.195, 5.057, 6.282], [1.643, 8.293, 5.695], [4.68, 1.373, 11.822], [4.93, 6.535, 9.94], [9.048, 9.944, 5.514], [7.467, 2.858, 7.429], [8.316, 8.181, 12.192], [4.829, 3.721, 10.402], [6.122, 0.739, 12.268], [4.41, 3.12, 7.426], [1.981, 0.748, 5.928], [4.542, 2.117, 10.358], [0.599, 1.467, 9.627], [5.488, 9.005, 8.769], [2.882, 5.411, 11.277], [7.337, 3.072, 5.821], [9.196, 7.953, 7.368], [1.437, 8.235, 7.292], [0.243, 0.115, 10.468], [5.078, 1.118, 19.815], [2.351, 1.098, 19.574], [2.166, 0.563, 24.457], [0.413, 6.962, 24.881], [7.574, 0.661, 20.51], [2.169, 9.81, 22.872], [1.978, 7.448, 15.452], [5.667, 9.817, 22.869], [9.165, 0.564, 24.455], [5.666, 7.29, 23.07], [9.149, 9.983, 20.706], [5.666, 0.567, 24.453], [2.591, 6.346, 19.79], [9.527, 10.472, 14.031], [5.666, 2.04, 23.063], [7.446, 7.607, 19.258], [7.417, 8.404, 23.353], [7.417, 4.522, 24.826], [5.666, 5.817, 24.458], [0.418, 3.15, 23.355], [3.917, 4.521, 24.829], [4.243, 9.034, 14.748], [5.57, 3.096, 20.178], [9.337, 5.102, 17.685], [3.513, 2.663, 16.886], [8.464, 5.778, 19.493], [4.828, 4.59, 19.006], [1.837, 8.944, 19.113], [0.416, 4.52, 24.826], [9.167, 7.285, 23.06], [9.361, 8.468, 19.359], [7.419, 6.964, 24.88], [0.473, 4.335, 16.363], [7.417, 3.154, 23.352], [2.166, 7.283, 23.067], [0.514, 8.609, 21.304], [3.915, 8.402, 23.357], [9.188, 4.421, 20.779], [7.416, 9.772, 24.828], [0.415, 9.769, 24.823], [7.431, 8.564, 21.191], [2.166, 2.033, 23.065], [9.527, 0.693, 18.473], [1.724, 3.741, 18.976], [3.914, 6.962, 24.885], [5.089, 3.934, 17.01], [9.167, 2.036, 23.065], [3.883, 8.283, 17.434], [3.951, 9.167, 21.11], [2.122, 4.604, 20.736], [3.916, 3.153, 23.354], [2.101, 10.0, 20.758], [8.272, 1.695, 16.135], [0.454, 1.956, 19.328], [2.166, 5.813, 24.458], [5.666, 4.568, 22.871], [3.915, 1.713, 24.881], [3.917, 9.771, 24.83], [4.078, 6.519, 18.431], [7.415, 1.714, 24.878], [9.164, 9.813, 22.87], [3.803, 3.427, 21.2], [5.806, 9.933, 20.648], [9.167, 4.562, 22.869], [0.416, 1.711, 24.884], [0.433, 3.264, 21.178], [0.653, 7.458, 19.627], [7.327, 6.571, 14.472], [9.166, 5.816, 24.452], [5.448, 6.048, 16.666], [0.417, 8.399, 23.352], [2.168, 4.562, 22.874], [7.371, 3.473, 21.125], [10.356, 4.382, 14.182], [9.541, 5.627, 12.259], [8.013, 4.329, 16.548], [5.577, 7.094, 19.535], [10.022, 8.94, 16.066], [9.98, 6.502, 14.902], [7.993, 6.93, 17.304], [3.367, 0.726, 17.741], [10.348, 0.638, 16.196], [1.976, 3.678, 17.198], [0.523, 2.206, 14.383], [0.281, 6.66, 17.71], [6.638, 9.422, 18.794], [3.027, 8.73, 15.983], [0.263, 0.631, 20.89], [0.361, 7.421, 16.105], [10.428, 1.146, 13.119], [5.389, 0.417, 16.706], [8.756, 8.408, 14.213], [5.618, 9.989, 15.27], [7.362, 5.217, 12.898], [1.147, 1.963, 17.333], [6.064, 3.223, 15.383], [6.914, 8.78, 15.61], [3.153, 5.071, 17.042], [6.174, 0.316, 13.83], [5.443, 5.413, 12.244], [0.315, 5.762, 20.755], [6.773, 6.979, 16.05], [9.543, 3.53, 18.944], [7.308, 0.903, 18.123], [6.29, 2.786, 18.234]]}, "structure_after_r2SCAN": {"cell_angstrom": [10.5, 10.5, 30.0], "elements": "O O O O Si O O Si O Si O Si O O O O O Si Si O O Si Si Si O Si O O O Si O O O Si Si O O O Si O Si O O Si O Si O O Si O O O O O Si O O O O O O Si O Si Si O O O Si O O Si O O Hf O O O O O Hf O Hf Hf O O O Hf Hf O Hf Hf O O Hf Hf O O O O O O O O O Hf O O Hf Hf O O O O O O O Hf O O O Hf Hf Hf O Hf Hf O O O Hf O O O Hf O O O Hf O Hf O Hf O O Lu O O O O O O Lu Lu Ge O O O Ge O Ge Ge O Lu Ge Lu O O O O O O O Ge O Lu O", "tags": "111010101100111010101010011111110101000001110000000000011001110011110001112212122212112122222111111122121221212212112121112111222212211221112122111111111111111111111111111111111", "positions_angstrom": [[1.728, 10.738, 16.024], [7.763, 8.293, 9.571], [9.737, 2.666, 11.902], [5.884, 2.443, 5.387], [7.409, 3.651, 15.302], [0.564, 1.267, 5.302], [7.164, 2.125, 12.01], [8.22, 1.629, 8.187], [9.008, 6.138, 9.265], [4.604, 5.298, 10.936], [4.979, 0.571, 7.153], [3.121, 4.092, 7.57], [6.686, 10.108, 11.264], [0.806, 9.405, 9.654], [0.891, 0.449, 11.975], [8.508, 2.124, 5.148], [9.204, 10.25, 10.738], [9.2, 8.319, 5.765], [1.662, 8.295, 8.903], [8.0, 7.351, 5.159], [5.562, 1.232, 9.474], [5.835, 0.018, 8.406], [7.994, 9.177, 10.913], [1.862, 1.843, 8.665], [3.276, 1.653, 5.519], [4.501, 7.766, 8.934], [8.412, 2.041, 9.694], [2.95, 5.017, 8.859], [0.528, 4.59, 10.17], [1.902, 5.466, 10.014], [8.204, 4.339, 10.794], [1.271, 6.883, 9.588], [7.012, 6.582, 7.436], [9.57, 5.282, 10.533], [3.934, 6.487, 6.057], [3.176, 8.55, 9.406], [9.583, 1.3, 7.384], [5.411, 6.386, 5.363], [4.66, 1.943, 6.337], [0.157, 7.94, 5.115], [6.974, 6.236, 5.834], [8.191, 4.24, 13.953], [3.071, 1.953, 9.72], [8.335, 2.752, 11.117], [1.915, 0.639, 7.573], [9.534, 1.0, 5.781], [1.792, 3.168, 7.702], [2.84, 7.321, 5.198], [8.152, 7.243, 8.396], [7.395, 0.229, 7.999], [2.162, 9.77, 5.312], [4.149, 7.168, 7.499], [7.429, 4.682, 5.516], [3.195, 5.057, 6.282], [1.643, 8.293, 5.695], [4.704, 1.426, 11.811], [4.975, 6.555, 9.892], [9.048, 9.944, 5.514], [7.467, 2.858, 7.429], [8.173, 8.199, 12.18], [4.862, 3.746, 10.384], [6.178, 0.849, 12.192], [4.41, 3.12, 7.426], [1.981, 0.748, 5.928], [4.546, 2.153, 10.34], [0.586, 1.484, 9.603], [5.532, 8.998, 8.739], [2.961, 5.439, 11.262], [7.337, 3.072, 5.821], [9.196, 7.953, 7.368], [1.437, 8.235, 7.292], [0.265, 0.154, 10.488], [4.759, 1.768, 19.619], [2.063, 1.762, 19.39], [1.863, 1.284, 24.212], [0.111, 7.683, 24.637], [7.268, 1.317, 20.283], [1.867, 10.531, 22.628], [1.543, 8.042, 15.04], [5.364, 10.538, 22.625], [8.862, 1.285, 24.21], [5.364, 8.011, 22.826], [8.861, 10.639, 20.417], [5.363, 1.288, 24.209], [2.286, 6.984, 19.491], [9.28, 10.971, 13.85], [5.363, 2.761, 22.819], [7.143, 8.232, 19.038], [7.115, 9.125, 23.108], [7.114, 5.242, 24.582], [5.363, 6.537, 24.214], [0.115, 3.87, 23.11], [3.615, 5.242, 24.585], [3.861, 9.694, 14.447], [5.248, 3.739, 19.957], [9.025, 5.691, 17.447], [3.193, 3.156, 16.679], [8.171, 6.419, 19.274], [4.425, 5.121, 18.723], [1.562, 9.639, 18.84], [0.114, 5.24, 24.582], [8.864, 8.006, 22.816], [9.066, 9.087, 19.091], [7.117, 7.685, 24.636], [0.166, 4.833, 16.175], [7.114, 3.875, 23.108], [1.864, 8.003, 22.822], [0.223, 9.272, 21.034], [3.612, 9.123, 23.112], [8.879, 5.081, 20.542], [7.114, 10.492, 24.584], [0.112, 10.49, 24.579], [7.126, 9.208, 20.942], [1.864, 2.753, 22.821], [9.21, 1.267, 18.33], [1.412, 4.358, 18.747], [3.612, 7.683, 24.64], [4.783, 4.399, 16.751], [8.865, 2.756, 22.821], [3.491, 8.786, 17.048], [3.653, 9.806, 20.88], [1.819, 5.274, 20.486], [3.613, 3.874, 23.11], [1.803, 10.654, 20.531], [8.032, 2.272, 15.932], [0.148, 2.603, 19.153], [1.863, 6.534, 24.214], [5.363, 5.289, 22.627], [3.613, 2.433, 24.636], [3.615, 10.492, 24.586], [3.745, 7.038, 18.1], [7.112, 2.435, 24.634], [8.861, 10.534, 22.626], [3.499, 4.115, 20.977], [5.501, 10.61, 20.439], [8.864, 5.283, 22.624], [0.114, 2.432, 24.64], [0.143, 3.941, 20.943], [0.371, 8.114, 19.352], [6.894, 7.215, 14.279], [8.863, 6.536, 24.208], [5.103, 6.48, 16.421], [0.114, 9.12, 23.108], [1.866, 5.282, 22.629], [7.059, 4.16, 20.889], [10.235, 4.762, 14.032], [9.726, 5.816, 12.057], [7.672, 4.901, 16.333], [5.298, 7.614, 19.122], [9.595, 9.427, 15.86], [9.546, 6.905, 14.726], [7.705, 7.438, 17.108], [2.953, 1.213, 17.533], [10.052, 1.148, 16.064], [1.685, 4.207, 16.987], [0.406, 2.591, 14.284], [0.005, 7.24, 17.449], [6.3, 10.053, 18.594], [2.612, 9.28, 15.63], [-0.037, 1.29, 20.696], [-0.032, 7.917, 15.802], [10.408, 1.486, 13.022], [5.031, 1.011, 16.482], [8.199, 9.134, 14.179], [5.273, 10.43, 15.172], [7.501, 6.028, 12.699], [0.848, 2.484, 17.173], [5.807, 3.669, 15.153], [6.459, 9.233, 15.736], [2.824, 5.587, 16.722], [6.297, 0.301, 13.734], [5.583, 5.526, 12.153], [0.024, 6.432, 20.485], [6.442, 7.414, 15.913], [9.225, 4.141, 18.728], [7.0, 1.519, 17.927], [6.019, 3.396, 18.035]]}, "run_times": ["melt and quench of 2 cells with the learned potential PET-MAD, 64 runs (177 atoms): 4,263 to 6,006 s each on 4 vCPUs (AMD EPYC).", "r²SCAN relaxation, 127 runs (177 atoms): 154 to 1,325 s each on 16 vCPUs (AMD EPYC, Intel Xeon).", "HSE06 single point, 4 runs (177 atoms): 616 to 988 s each on 16 vCPUs (AMD EPYC, Intel Xeon).", "r²SCAN relaxation (177 atoms): 655 s on 16 vCPUs (Intel Xeon)."]}